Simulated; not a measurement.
{"molecule": "Ru(EtCp)(CO)", "what": "The cross section and rate for the ionisation of carbonyl(ethylcyclopentadienyl)ruthenium by electrons, with its polarisability, in the gas", "formula": "C8H9ORu", "ligands": {"EtCp": "ethylcyclopentadienyl", "CO": "carbonyl"}, "about": "Each species is calculated as one molecule in vacuum, in its lowest form found. Molecules are chosen to fill series, and some have never been made.", "series": ["The ions of M(EtCp)(CO), in the gas", "The ions of Ru(CO)X, in the gas", "The ions of Ru(EtCp)(CO)ₙ, in the gas"], "method": {"structure": "The lowest form found of the neutral, a doublet, from starts that the learned potential OrbMol-v2 proposed. It was relaxed in ωB97X-D3(BJ), in PySCF.", "cross_section": "The binary-encounter-Bethe (BEB) model of Kim and Rudd (Phys. Rev. A 50, 3954), a formula with no fitted constant, on the binding and kinetic energies of Hartree–Fock orbitals from PySCF 2.15.1. Those are in def2-TZVP. The level with the largest share (84%) of the orbital that ωB97X-D3(BJ)'s ion lacks is moved to ωB97M-V's vertical ionisation energy, as is any that lies above that, and the others keep Hartree–Fock's energies, which are often too deep. The rates depend strongly on those levels, so they're rougher than the peak. It's the total over all the ions that a collision gives, but leaves out excitation followed by autoionisation. Orbitals of like energies are listed together. Atoms beyond Ne have that basis uncontracted, and SBKJC core potentials, after Huo and Kim (Chem. Phys. Lett. 319, 576). Ionisation from those cores is left out.", "on_G₀W₀'s_levels": "The same sum, on ωB97X-D3(BJ)'s orbitals in that basis, with their binding energies from PySCF's G₀W₀ (density-fitted, by analytic continuation), and with no level moved. Each estimates a band of the photoelectron spectrum, without spin–orbit coupling, though beyond about 20 eV a real band often breaks up into satellites. Levels that DFT puts deeper than 40 eV only keep DFT's energies, and are marked so. A level's make-up is Löwdin's, in the free atoms' orbitals. Each spin has levels of its own, which only roughly stand for the ion's multiplets.", "dipole_and_polarisability": "ωB97M-V without its VV10 term, in PySCF, with all electrons in x2c-TZVPPall and diffuse functions. The polarisability is the electronic part alone, from the dipole in small static fields."}, "checks_against_measurements": ["On 1 measured peak cross section of a transition metal's compound, BEB on Hartree–Fock's levels is off by 0.30 Å² (2.0%), but that is too few to judge. BEB on G₀W₀'s levels is off by 9.7%.", "The rates, and the cross sections away from the peak, aren't checked.", "On 23 measured first photoelectron bands of transition metals' compounds (mostly closed shells), G₀W₀ is off by a mean of 0.25 eV (2.6%) and at most 0.7 eV, which passes the limit of 5% that was set beforehand. Their deeper levels aren't checked.", "On 16 measured polarisabilities (of hydrides, halides, three metallocenes and OsO4), ωB97M-V is off by a mean of 0.31 Å³ (3.6%), which passes the limit of 6% that was set beforehand, as do its trends. It had no case like this one, so this counts as unchecked."], "vertical_ionisation_energy_eV": {"ωB97M-V": 6.43, "PBE0-D3(BJ)": 6.49, "r²SCAN-D4": 6.5, "B2GP-PLYP-D3(BJ)": 6.34}, "Hartree–Fock_orbitals_[binding_eV,kinetic_eV,electrons]": [[7.1, 39.7, 1, "moved to the ionisation energy"], [8.5, 44.5, 1], [9.0, 47.6, 1], [9.4, 42.4, 1], [9.6, 53.8, 1], [10.1, 60.2, 2], [10.2, 50.4, 1], [10.5, 50.1, 1], [10.6, 61.8, 1], [11.7, 52.4, 1], [13.2, 32.6, 3], [13.4, 34.8, 3], [14.3, 30.9, 2], [14.5, 35.3, 2], [15.0, 33.9, 2], [15.4, 33.6, 2], [15.8, 32.4, 2], [16.2, 43.3, 2], [16.3, 50.1, 1], [16.7, 43.1, 2], [16.9, 48.7, 1], [17.1, 38.1, 1], [17.3, 44.5, 1], [18.7, 31.1, 2], [19.8, 32.6, 2], [20.3, 35.5, 2], [21.1, 67.1, 2], [23.0, 36.0, 2], [25.8, 40.1, 2], [26.4, 41.1, 2], [28.6, 36.5, 2], [32.0, 38.7, 2], [39.9, 76.8, 2], [58.2, 59.8, 2], [59.6, 59.5, 3], [60.4, 59.2, 1], [86.5, 37.1, 2], [306.1, 435.9, 16], [561.0, 794.4, 2]], "BEB_cross_section_Å²": {"8 eV": 0.258, "10 eV": 0.812, "12 eV": 1.98, "15 eV": 4.1, "20 eV": 8.77, "30 eV": 16.1, "50 eV": 22.3, "70 eV": 23.9, "100 eV": 23.5, "200 eV": 19.0, "500 eV": 11.3, "1000 eV": 6.91}, "its_peak": {"eV": 78, "Å²": 23.9}, "BEB_rate_coefficient_for_Maxwellian_electrons_m³_per_s": {"kT = 2 eV": {"value": 1.2e-15, "with_the_methods'_highest_and_lowest_ionisation_energies": [1.2e-15, 1.2e-15]}, "kT = 3 eV": {"value": 6.7e-15, "with_the_methods'_highest_and_lowest_ionisation_energies": [6.7e-15, 6.9e-15]}, "kT = 5 eV": {"value": 3.6e-14, "with_the_methods'_highest_and_lowest_ionisation_energies": [3.5e-14, 3.6e-14]}, "kT = 10 eV": {"value": 1.7e-13, "with_the_methods'_highest_and_lowest_ionisation_energies": [1.7e-13, 1.7e-13]}}, "on_G₀W₀'s_levels": {"G₀W₀_levels_[binding_eV,kinetic_eV,electrons,make-up]": [[6.4, 47.8, 1, "53% C 2p, 37% Ru 4d"], [7.1, 58.0, 1, "79% Ru 4d"], [7.5, 58.1, 1, "79% Ru 4d"], [7.7, 58.9, 1, "76% Ru 4d"], [8.2, 60.8, 2, "80% Ru 4d"], [8.5, 60.8, 1, "76% Ru 4d"], [9.5, 40.6, 3, "66% C 2p, 24% Ru 4d"], [10.2, 45.3, 1, "55% C 2p, 38% Ru 4d"], [12.4, 34.3, 6, "69% C 2p, 26% H 1s"], [13.3, 35.1, 4, "75% C 2p"], [13.7, 33.3, 2, "77% C 2p"], [14.1, 34.7, 2, "67% C 2p, 24% H 1s"], [14.4, 37.9, 2, "58% C 2p"], [14.6, 48.7, 4, "53% O 2p, 37% C 2p"], [14.7, 46.6, 2, "37% C 2p, 22% O 2p"], [15.6, 30.6, 2, "60% C 2p"], [16.9, 32.8, 2, "60% C 2p, 21% H 1s"], [17.8, 48.7, 2, "30% C 2p, 22% O 2p"], [17.9, 57.3, 1, "32% O 2p, 24% C 2s"], [18.0, 38.1, 2, "45% C 2p, 21% C 2s"], [18.2, 37.5, 1, "48% C 2p, 24% C 2s"], [20.5, 36.8, 2, "37% C 2s, 31% C 2p"], [22.5, 41.5, 4, "53% C 2s, 29% C 2p"], [24.7, 37.3, 2, "59% C 2s, 20% C 2p"], [27.0, 39.4, 2, "63% C 2s, 23% C 2p"], [33.3, 77.9, 2, "58% O 2s"], [51.8, 60.2, 3, "99% Ru 4p", "DFT's"], [52.7, 59.7, 3, "97% Ru 4p", "DFT's"], [75.7, 37.3, 2, "95% Ru 4s", "DFT's"], [280.2, 435.5, 16, "99% C 1s", "DFT's"], [524.1, 793.7, 2, "100% O 1s", "DFT's"]], "BEB_cross_section_Å²": {"8 eV": 0.369, "10 eV": 1.61, "12 eV": 3.21, "15 eV": 6.25, "20 eV": 12.2, "30 eV": 20.5, "50 eV": 27.2, "70 eV": 28.6, "100 eV": 27.8, "200 eV": 22.1, "500 eV": 13.1, "1000 eV": 7.93}, "its_peak": {"eV": 73, "Å²": 28.6}, "BEB_rate_coefficient_for_Maxwellian_electrons_m³_per_s": {"kT = 2 eV": 1.9e-15, "kT = 3 eV": 1e-14, "kT = 5 eV": 5.1e-14, "kT = 10 eV": 2.2e-13}, "agreement": "Its first level, at 6.43 eV, is within 1% of ωB97M-V's vertical ionisation energy. Its peak is 19% above that on Hartree–Fock's levels, and its rate at kT = 3 eV is 53% above theirs."}, "in_ωB97M-V": {"dipole_moment_D": 2.21, "mean_polarisability_Å³": 18.9}, "atoms_in_ωB97X-D3(BJ)_Å": "Ru 0.000 0.000 0.000; C -0.094 -1.721 1.315; C -0.129 -2.125 -0.086; C -1.234 -2.928 -0.719; C -1.343 -2.772 -2.234; C 1.133 -1.777 -0.669; C 1.904 -1.116 0.339; C 1.170 -1.125 1.566; H -0.880 -1.907 2.045; H -1.066 -3.990 -0.465; H -2.187 -2.648 -0.242; H -1.508 -1.720 -2.509; H -2.181 -3.368 -2.627; H -0.427 -3.115 -2.741; H 1.448 -1.982 -1.691; H 2.907 -0.708 0.206; H 1.503 -0.705 2.515; C -1.789 0.289 -0.454; O -2.911 0.336 -0.724", "run_times": ["ωB97X-D3(BJ) relaxations of a neutral species, with its vibrations, and its single points in four functionals and with spin–orbit coupling, and its ions at that structure, its Hartree–Fock orbitals and its dipole in small fields, in PySCF (19 atoms): 1,972 s on 16 vCPUs (AMD EPYC).", "ωB97X-D3(BJ) single points of a neutral and its cation, with the neutral's Hartree–Fock orbitals and G0W0 levels, in PySCF (19 atoms): 338 s on 16 vCPUs (AMD EPYC)."]}